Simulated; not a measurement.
{"formula": "K6Na3GaSb4", "space_group": "P6_3/mmc", "property": "self-trapping of a carrier as a small polaron", "of": {"carrier": "electron"}, "method": {"name": "r²SCAN+rVV10 supercell at one k-point, searched from several distortions in PBEsol, with the carrier's self-interaction avoided by taking its energy from an orbital of the distorted, neutral cell and its forces from a run with a twentieth of it, and corrected for the cell's size", "program": "VASP 6.6.1, with our DFT code for the permittivities, and pydefect 0.10.1 for the correction", "known_error": "In 34 cases in oxides and halides, of which only three were free holes, it agreed with measurement on whether a carrier traps itself."}, "notes": ["A starting distortion around a single atom was calculated for K and Ga, and for no other element.", "The values leave out spin–orbit coupling.", "The remaining notes are on the crystal's structure and ground state.", "Without spin–orbit coupling, a narrow gap in r²SCAN+rVV10 of a compound of Sb, Te, Hg or Tl can be too wide as well as too narrow."], "values": {"trapping_energy_eV": 0.0}, "structure": {"cell": {"a": 10.103, "c": 10.422}, "sites": [["K", "12k", 0.208, 0.416, 0.5384], ["Na", "6h", 0.1153, 0.2306, 0.25], ["Ga", "2c", "1/3", "2/3", 0.25], ["Sb", "2a", 0, 0, 0], ["Sb", "6h", 0.482, 0.964, 0.25]], "relaxed_in": "r²SCAN+rVV10", "starting_structure": "a calculated one from the Materials Project"}, "ground_state": {"method": "r²SCAN+rVV10", "program": "our DFT code", "energy_above_hull_meV_per_atom": 0, "magnetic_order": "none"}, "notes_on_the_results": {"notes": ["The supercell has 56 atoms, and its images lie 10.1 Å apart. In that cell, at one mean-value k-point, away from Γ, VASP relaxed three starting distortions with PBEsol, and then with r²SCAN+rVV10 the lowest that stayed localised. In r²SCAN+rVV10, at that k-point, the undistorted cell's lowest empty orbital is 47% on K, 31% on Ga and 21% on Sb, counting only what lies within spheres about the atoms, which would miss much of it if it is s-like. The electron's level is the energy of the lowest empty orbital of the distorted, neutral cell.", "A localised electron is only metastable, and costs 0.09 eV more than a free one at the conduction-band bottom. So the trapping energy is given as 0, though that cost is within this method's error. Its level lies 0.39 eV below that edge, and the distortion costs 0.48 eV.", "27% of its orbital is on one Ga, with 32% in all on three Sb and 12% in all on two K, up to 5.7 Å away. The Ga's 3 bonds to Sb, of 2.60 Å, lengthen by 0.10 Å. The Ga moves 0.47 Å out of the plane of those three.", "These energies already include pydefect's correction for the cell's small size, mostly for the ions' polarisation beyond it. It lowers the electron's energy by 0.04 eV and deepens its level by 0.10 eV, but those parts depend on the supercell, and only the totals belong to the crystal. The correction uses a high-frequency permittivity of 5.4 to 7.0 by axis, and a static permittivity of 9.8 to 12.2 by axis."]}, "run_times": {"this_property": ["Our DFT code, r²SCAN single point (28 atoms, 3×3×3 k-mesh): 24 s on 4 vCPUs (AMD EPYC).", "Our DFT code, r²SCAN single point (28 atoms, 4×4×4 k-mesh): 7 s on 16 vCPUs (AMD EPYC).", "Our DFT code, r²SCAN single point with band energies, 3 runs (28 atoms, 3×3×3 k-mesh): from 12 s (bands at 6 k-points) to 18 s (bands at 18 k-points) on 16 vCPUs (AMD EPYC), summing to 45 s.", "Our DFT code, r²SCAN DFPT Γ-point phonons, permittivity and Born charges with their ground state (28 atoms, 3×3×3 k-mesh, 4×4×4 k-mesh for the density and further k-points of its own for the field's response): 5.2 min on 16 vCPUs (AMD EPYC).", "pydefect, finite-size charge corrections, 4 runs: 3 to 4 s each on 4 vCPUs (AMD EPYC), summing to 14 s."]}}